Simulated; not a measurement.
{"formula": "Sc2S0.75Se2.25", "space_group": "Fddd", "property": "random alloy", "of": {"alloy": "Sc2(S1-xSex)3", "x": 0.75}, "method": {"name": "r²SCAN on a special quasirandom cell of 100 atoms, at 0 K and without the entropy of mixing; the gap is HSE06's without spin–orbit coupling, self-consistent on one k-point, plus what a dense mesh adds in the end members, and with degenerate band edges averaged", "program": "The DFT code, and icet 4.0 for the arrangement", "known_error": "In our tests on 150 semiconductors to which it gave 1 to 4 eV, HSE06 missed the measured gap by 0.3 eV on average, and was up to about 1 eV too narrow in ionic ones; in 15 alloys, mostly of tetrahedral semiconductors, its bowing was 0.2 eV off on average."}, "notes": ["The distances are means over each shared site's 4 nearest atoms.", "S is spread evenly over 2 kinds of site, though real atoms may prefer one.", "The formation energy is relative to hcp Sc (ferromagnetic in r²SCAN, unlike the real metal; the moments lower that metal by about 40 meV per Sc atom), trigonal Se and orthorhombic S₈.", "Coordinates of k are in the reciprocal axes of the conventional cell."], "caution": "Some of these results are doubtful; see the notes after them.", "values": {"band_gap_eV": 1.55, "band_gap_with_spin_orbit_eV": 1.43, "gap_type": null, "valence_top_at": "Γ", "conduction_bottom_at": "zone-boundary point k = (0, 1, 0)", "least_direct_gap_eV": 1.57, "bowing_at_this_x_eV": 0.23, "end_members_gaps_in_this_structure_eV": {"Sc2S3": 1.99, "Sc2Se3": 1.46}, "mixing_energy_meV_per_atom": 5.0, "interaction_parameter_eV_per_shared_site": 0.045, "formation_energy_eV_per_atom": -2.022, "density_g_per_cm3": 4.12, "volume_Å3_per_atom": 23.5, "volume_above_vegards_law_percent": 0.0, "mean_nearest_neighbour_distances_Å": {"Sc–S": 2.6, "Sc–Se": 2.7}}, "structure": {"origin_choice": 2, "cell": {"a": 7.647, "b": 10.766, "c": 22.834}, "sites": [["Sc", "16g", 0.125, 0.125, 0.0419], ["Sc", "16g", 0.125, 0.125, 0.3765], [{"S": 0.25, "Se": 0.75}, "16e", 0.3691, 0.125, 0.125], [{"S": 0.25, "Se": 0.75}, "32h", 0.1189, 0.3717, 0.2063]], "relaxed_in": "r²SCAN", "starting_structure": "one between the relaxed Sc2S3 and Sc2Se3, both begun in the structure of Sc2S3, which is a calculated one from the Materials Project"}, "ground_state": {"method": "r²SCAN", "program": "dft", "energy_above_hull_meV_per_atom": 5}, "notes_on_the_results": {"notes": ["The direct and indirect gaps are too close to tell which is the smaller.", "The gap with spin–orbit coupling is HSE06's, less the 0.12 eV that the coupling takes from r²SCAN's gap in this cell.", "The structure is the supercell's average, in Sc2S3's symmetry, and the atoms lie up to 0.15 Å from its sites. A learned potential took the relaxation's first steps, and DFT finished it."]}, "run_times": {"this_property": ["r²SCAN single point, 2 runs (20 atoms): 14 s (24 k-points, spin-polarised) and 22 s (96 k-points) on 16 vCPUs (Intel Xeon).", "r²SCAN relaxation (20 atoms, 24 k-points, 4 steps): 23 s on 16 vCPUs (Intel Xeon).", "r²SCAN single point with band energies, 2 runs (20 atoms, 24 k-points): 12 s (bands at 18 k-points) and 27 s (bands at 53 k-points) on 16 vCPUs (Intel Xeon).", "r²SCAN single point with band energies (20 atoms, 24 k-points, bands at 10 k-points): 25 s on 4 vCPUs (Intel Xeon).", "The learned potential PET-MAD, first guess at the structure, which DFT may not use (20 atoms): 12 s on 4 vCPUs (AMD EPYC).", "r²SCAN single point, 3 runs (20 atoms): from 23 s (40 k-points) to 40 s (25 k-points, spin-polarised) on 4 vCPUs (Intel Xeon), summing to 99 s.", "r²SCAN single point, 2 runs (20 atoms, 96 k-points): 15 to 22 s each on 16 vCPUs (Intel Xeon).", "r²SCAN relaxation, 2 runs (5 steps): 25 s (20 atoms, 48 k-points) and 3.2 min (100 atoms, 2×2×2 k-mesh) on 16 vCPUs (Intel Xeon).", "r²SCAN single point with band energies, 2 runs: 26 s (20 atoms, 48 k-points, bands at 54 k-points) and 2.3 min (100 atoms, 1 k-point, bands at 2 k-points) on 16 vCPUs (Intel Xeon).", "r²SCAN single point with band energies, 3 runs (20 atoms): from 9 s (5 k-points, bands at 2 k-points) to 33 s (48 k-points, bands at 8 k-points) on 4 vCPUs (Intel Xeon), summing to 56 s.", "The learned potential PET-MAD, relaxations of the shaken end members, with the choice of their supercell (100 atoms): 41 s on 4 vCPUs (AMD EPYC).", "HSE06 single point with band energies, 2 runs (20 atoms, bands at 2 k-points): 34 s (48 k-points) and 45 s (32 k-points) on 32 vCPUs (Intel Xeon).", "HSE06 single point with band energies, 2 runs (20 atoms, 5 k-points, bands at 2 k-points): 60 s to 2.3 min each on 16 vCPUs (Intel Xeon).", "icet and the learned potential PET-MAD, search for a special quasirandom structure, and its relaxation to start DFT from (100 atoms): 49 s on 4 vCPUs (AMD EPYC).", "r²SCAN+SOC single point with band energies, 2 runs (20 atoms, 5 k-points, bands at 2 k-points): 24 to 40 s each on 4 vCPUs (Intel Xeon).", "r²SCAN+SOC single point with band energies (100 atoms, 1 k-point, bands at 2 k-points): 4.2 min on 16 vCPUs (Intel Xeon).", "HSE06 single point with unfolded bands (100 atoms, 1 k-point, bands at 2 k-points): 30 min on 32 vCPUs (Intel Xeon).", "Together these used 21 vCPU-hours.", "Its runs, timed or not, include those on its pure end members."]}}